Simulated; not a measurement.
{"formula": "La3BiO6", "space_group": "R-3", "property": "lattice thermal conductivity", "of": {"temperature_K": 300}, "method": {"name": "harmonic phonons by finite displacements in r²SCAN", "program": "Our DFT code for the forces and phonopy 4.13 for the interpolation, with our own scripts for the force constants and sums", "known_error": "In our tests of r²SCAN, 11 of 136 crystals with a measured structure had an imaginary mode, and in 7 crystals whose lowest mode was at 20i to 73i cm⁻¹, VASP's lay within 9 cm⁻¹ of it."}, "notes": ["Wavevectors q are in the reciprocal axes of the conventional cell.", "The vibrations are calculated without spin–orbit coupling, which can shift them with such heavy atoms.", "The remaining notes are on the crystal's structure and ground state.", "With spin–orbit coupling a gap in r²SCAN is usually too narrow, so it needn't be nearer the real one than the gap without."], "caution": "Some of these results are doubtful; see the notes after them.", "structure": {"cell": {"a": 10.253, "c": 11.95}, "sites": [["La", "18f", 0.0389, 0.2656, 0.2087], ["Bi", "3a", 0, 0, 0], ["Bi", "3b", 0, 0, 0.5], ["O", "18f", 0.028, 0.1879, 0.8713], ["O", "18f", 0.0287, 0.2192, 0.4045]], "relaxed_in": "r²SCAN", "starting_structure": "a calculated one from the Alexandria database"}, "values": {"conductivity_W_per_m_K": null}, "ground_state": {"method": "r²SCAN", "program": "our DFT code", "energy_above_hull_meV_per_atom": 56, "magnetic_order": "none"}, "notes_on_the_results": {"notes": ["No conductivity was calculated, since the Boltzmann equation needs every phonon to be real.", "There are imaginary modes at 1 of the 4 wavevectors that were calculated. The lowest calculated mode is 35i cm⁻¹ at q = (0, 1/2, 1). It has 70% of its kinetic energy on O, 16% on La and 14% on Bi. O moves furthest. So the crystal would distort at 0 K, unless zero-point motion prevents it. Heat can make such a structure stable, which harmonic phonons can't show.", "The remaining notes are on the crystal's structure and ground state.", "Without spin–orbit coupling, a wide gap in r²SCAN of an oxide of Bi is typically within about 10% of the measured edge of absorption."]}, "run_times": {"this_property": ["Our DFT code, r²SCAN single point (20 atoms, 4×4×4 k-mesh): 22 s on 4 vCPUs (AMD EPYC).", "Our DFT code, r²SCAN single point, 95 runs: from 15 s (20 atoms, 4×4×4 k-mesh) to 80 s (40 atoms, 32 k-points) on 16 vCPUs (AMD EPYC), summing to 73 min.", "Our DFT code, r²SCAN DFPT permittivity and Born charges with their ground state (20 atoms, 32 k-points, further k-points of its own for the field's response): 37 s on 4 vCPUs (AMD EPYC 9R45).", "phonopy, phonon spectrum and thermal properties from given force constants (20 atoms): 8 s on 4 vCPUs (Intel Xeon).", "phonopy, phonon density of states from given force constants (20 atoms): 2 s on 4 vCPUs (Intel Xeon).", "Together these used 20 vCPU-hours."]}}